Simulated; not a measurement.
{"formula": "Cd2CP2O6Cl2·5H2O", "space_group": "P-1", "property": "spin–orbit splittings at the band edges", "method": {"name": "r²SCAN with spin–orbit coupling", "program": "dft", "known_error": "In our tests on 11 semiconductors with no atom heavier than tellurium, r²SCAN's split-off energies were typically 5% under the measured ones (in Carrier and Wei, arXiv:cond-mat/0403409), while its gaps are usually too narrow, and its spin splittings have had only one test against measurement (Sakano et al., arXiv:1205.3005)."}, "notes": ["The bands, and so the gap, were made self-consistent with spin–orbit coupling, with no atom moved.", "The crystal has an inversion, which with time reversal keeps every level twofold, so no band's spins are split.", "Coordinates of k are in the reciprocal axes of the conventional cell.", "The remaining notes are on the crystal's structure and ground state.", "The gap in r²SCAN+rVV10 is typically 20 to 30% too narrow, by our tests."], "values": {"r²SCAN_gap_without_the_coupling_eV": 4.54, "r²SCAN_gap_with_the_coupling_eV": 4.54, "valence_top_at": "zone-boundary point k = (0.5, 0.5, 0.5)", "conduction_bottom_at": "Γ", "valence_spin_splitting_meV": 0, "valence_spin_splitting_coefficient_α_eV_Å": 0, "conduction_spin_splitting_meV": 0, "conduction_spin_splitting_coefficient_α_eV_Å": 0}, "structure": {"cell": {"a": 5.639, "b": 9.442, "c": 12.225, "alpha": 77.09, "beta": 82.26, "gamma": 74.2}, "sites": [["Cd", "2i", 0.1321, 0.079, 0.2514], ["Cd", "2i", 0.2594, 0.3931, 0.9234], ["H", "2i", 0.0642, 0.8267, 0.963], ["H", "2i", 0.1267, 0.175, 0.6141], ["H", "2i", 0.2469, 0.7428, 0.8771], ["H", "2i", 0.2065, 0.279, 0.5023], ["H", "2i", 0.2229, 0.8541, 0.5644], ["H", "2i", 0.2656, 0.0493, 0.4639], ["H", "2i", 0.3798, 0.7954, 0.6703], ["H", "2i", 0.3912, 0.9376, 0.8793], ["H", "2i", 0.4565, 0.91, 0.4242], ["H", "2i", 0.5179, 0.0621, 0.8942], ["C", "2i", 0.159, 0.5574, 0.265], ["P", "2i", 0.1351, 0.7515, 0.1807], ["P", "2i", 0.3021, 0.401, 0.1889], ["O", "2i", 0.0463, 0.232, 0.9063], ["O", "2i", 0.0395, 0.8547, 0.2644], ["O", "2i", 0.1432, 0.8434, 0.8852], ["O", "2i", 0.1216, 0.421, 0.0998], ["O", "2i", 0.2133, 0.8154, 0.6454], ["O", "2i", 0.2402, 0.1771, 0.5443], ["O", "2i", 0.2802, 0.9641, 0.4265], ["O", "2i", 0.3218, 0.2561, 0.2751], ["O", "2i", 0.3917, 0.759, 0.1272], ["O", "2i", 0.4463, 0.5789, 0.8639], ["O", "2i", 0.4498, 0.0411, 0.1166], ["Cl", "2i", 0.1509, 0.4579, 0.6873], ["Cl", "2i", 0.3171, 0.5311, 0.3886]], "relaxed_in": "r²SCAN+rVV10", "starting_structure": "a measured one from the Crystallography Open Database"}, "ground_state": {"method": "r²SCAN+rVV10", "program": "dft", "energy_above_hull_meV_per_atom": 144, "magnetic_order": "none"}, "notes_on_the_results": {"notes": ["Without the coupling, neither edge is a threefold level that lies clear of the other bands, so no split-off energy is given."]}, "run_times": {"this_property": ["r²SCAN single point, 2 runs (56 atoms): 10 s (20 k-points) and 28 s (80 k-points) on 16 vCPUs (AMD EPYC).", "r²SCAN single point with band energies, 2 runs (56 atoms, 20 k-points): 21 s (bands at 37 k-points) and 41 s (bands at 92 k-points) on 16 vCPUs (AMD EPYC).", "r²SCAN+SOC single point with band energies (56 atoms, 20 k-points, with a search for the band edges over many further k-points): 41 s on 16 vCPUs (AMD EPYC).", "Together these used 38 vCPU-minutes."]}}